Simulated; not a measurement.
{"subject": "Diffusion of one Ru adatom on Mo(110) with Ti in a quarter of its top layer", "series": ["Adatoms on Mo(110) with Ti in a quarter of its top layer, in which the adatom changes", "Ru adatoms on Mo(110), with a solute in a quarter of its top layer, in which the solute changes"], "substrate": "The cell has Mo₆₀Ti₄ and one adatom, in 10.89 × 10.89 Å at 109°, and is 22.2 Å high. It was cut from the bcc crystal (a = 3.143 Å in r²SCAN+rVV10), with close-packed rows along x, and its lowest 32 atoms are held. The added element's arrangement is a chosen model, p(2×2), and wasn't compared with others, such as mixed, clustered or misfitted ones. The clean slab was relaxed in each semilocal method, also from one random shake, which found nothing lower by over 0.02 eV. No other reconstruction was tried, whatever the real face does.", "method": {"r²SCAN+rVV10": "Plane-wave PAW in the DFT code, with a cutoff of 450 eV (the middle of a smooth one), 3 × 3 k-points centred on Γ, Gaussian smearing of 0.15 eV extrapolated to zero, and a dipole correction. Sites and saddles were run without spin, unless a test of each found a lower magnetic state. Each site and saddle is converged to 0.03 eV/Å on DFT's own forces, and each saddle's DFT curvature along its path is negative or nearly zero, unless a doubt says otherwise. Forces had an SCF tolerance of 1e-6 eV an atom, which is looser than the default. Each energy had the default, and the program's search for lower electronic states.", "PBEsol": "Converged in the same way at its own lattice constant (-0.4%), with a cutoff of 420 eV. Its points began at r²SCAN+rVV10's, and it had no search of its own for other sites or paths.", "RPBE": "Converged in the same way at its own lattice constant (+1.0%), with a cutoff of 420 eV. Its points began at r²SCAN+rVV10's, and it had no search of its own for other sites or paths.", "search": "The learned potential PET-MAD-S v1.6.0 and then PET-OMAD-S v1.0.0, corrected to this case's 15 r²SCAN+rVV10 points, proposed the structures. From 14 unlike places it found 2 sites and traced 4 paths between sites, and 5 exchanges with one surface atom, of which DFT followed the lowest if it came within about 0.6 eV of the hops. Every energy here is DFT's, but which sites a saddle joins, and the stability of each point in other directions, rest on that corrected potential. An exchange that DFT didn't follow can still end far below the adatom's lowest site.", "left_out": "The energies have no zero-point or thermal part, and no spin–orbit coupling. The cell is neutral, and the surface has no defects but those named."}, "known_errors": ["No measurement on a strained, capped, alloyed or partly covered metal was compared. Against 87 measured barriers on flat faces, mostly of metals, r²SCAN+rVV10's median error is 26% (0.08 eV), more often too high than too low, which misses our mark of 20%. Between cases that share an adatom or a substrate and differ by over 0.1 eV, it has the right order in 169 of 186 pairs, with a mean error of 47% of the mean difference. The measurements have errors too, and those of different laboratories sometimes differ severalfold. On the 67 that all three have, the median errors are 25% in r²SCAN+rVV10, 26% in PBEsol and 19% in RPBE.", "Against 26 measured adsorption energies of metal atoms, nearly all on metals, r²SCAN+rVV10's median error is 26% (0.53 eV; always guessing the measured median gives 15%), and it binds too strongly in 21. That misses our mark of 10%.", "A harder search from other starts, begun on another potential, was made for 24 random cases of this sort. It changed none of 31 barriers by over 0.03 eV, and 2 more had a value in only one of the searches. Rearranged structures are only met by chance, and it met one over 0.1 eV below the usual search's lowest in 1 of those cases. In one its lowest site was 1.6 eV (20%) higher.", "In 15 random cases on flat metals, two more layers with a finer k-mesh and more vacuum changed barriers by a mean of 0.01 eV (2% of their mean size) and at most 0.03 eV, and adsorption energies by a mean of 0.04 eV (1% or less of their mean size) and at most 0.14 eV. In 1 case the larger cell gave no barrier. In one more the two cells' lowest sites were unlike structures, 2.8 eV apart.", "In 11 random cases on flat metals, a wider cell changed barriers by a mean of 0.01 eV (3% of their mean size) and at most 0.07 eV, and adsorption energies by a mean of 0.04 eV (1% of their mean size) and at most 0.11 eV. In one more the two cells' lowest sites were unlike structures, 1.1 eV apart."], "meanings": "An adsorption energy is from the clean slab and the free atom, and is negative where the atom binds. A barrier for hopping is the highest saddle on the lowest route that was found from the adatom's lowest site to a copy of it, less that site's energy. A structure counts as rearranged, and not as a site, if an atom of the slab has left its place, or if the adatom lies over 2 Å below where it would touch the slab from above (by covalent radii).", "energies_eV": {"barrier for hopping, in the easiest direction": {"r²SCAN+rVV10": 0.809, "PBEsol": 0.842, "RPBE": 0.799}, "adsorption energy": {"r²SCAN+rVV10": -6.25, "PBEsol": -7.221, "RPBE": -5.811}}, "agreement_between_methods": ["The barrier for hopping spans 0.043 eV among these 3 methods, or 5% of their mean size.", "The adsorption energy spans 1.410 eV among these 3 methods, or 22% of their mean size.", "They agree on the sign of each energy that more than one of them gives."], "rates_per_second": {"about": "At 25, 100, 250 and 400 °C, for crossing one copy of that saddle from the site that its barrier counts from, by transition-state theory with no tunnelling or recrossing. Every method takes r²SCAN+rVV10's prefactors, which treat the adatom alone, on a held slab, as a quantum harmonic oscillator. The prefactors haven't been checked against measurements, and an error of 0.1 eV in a barrier changes a rate 49-fold at 25 °C and 5.6-fold at 400 °C.", "hopping, in the easiest direction": {"prefactor": "2.0e12, 2.0e12, 2.0e12, 2.0e12 (from vibrations of 1.9, 3.7 and 6.8 THz at the site, and 3.5 and 6.7 THz across the saddle)", "r²SCAN+rVV10": "4.2e-2, 2.4e1, 3.2e4, 1.7e6", "PBEsol": "1.2e-2, 8.5e0, 1.5e4, 9.9e5", "RPBE": "6.3e-2, 3.2e1, 4.0e4, 2.1e6", "fastest_over_slowest": "5.3, 3.8, 2.6, 2.1"}}, "routes_in_r²SCAN+rVV10": {"barrier for hopping, in the easiest direction": "Routes of this height span the whole plane. On the corrected potential one of them has 2 moves, of 2.6 and 2.8 Å, and advances by (-5.4, 0.0) Å."}, "sites_and_saddles_in_r²SCAN+rVV10": {"lowest site": {"place": "a long bridge (the lattice's own site)", "nearest_neighbours_A": "2 Mo at 2.37, 1 Mo at 2.72, 1 Ti at 2.80", "height_over_the_clean_slab's_outermost_atom_A": 1.71, "most_displaced_atom_of_the_slab": "Ti, by 0.11 Å", "adatom's_Bader_charge_e": -0.74, "adatom's_Hirshfeld_moment_muB": 0.0, "change_in_the_work_function_eV": -0.25, "atoms_around_the_adatom_A": "Ru 0.00 0.00 0.00; Mo 1.04 1.23 -1.75; Mo -0.81 -1.39 -1.75; Mo -1.72 1.21 -1.73; Ti 1.88 -1.33 -1.61; Mo 0.12 -0.09 -3.91; Ti 0.10 3.78 -1.69; Ti -3.53 -1.35 -1.69"}, "saddle of the hop": {"energy_over_the_lowest_site_eV": 0.809, "place": "a short bridge", "nearest_neighbours_A": "1 Ti at 2.26, 1 Mo at 2.30", "height_over_the_clean_slab's_outermost_atom_A": 1.71, "most_displaced_atom_of_the_slab": "Ti, by 0.12 Å", "adatom's_Bader_charge_e": -0.72, "adatom's_Hirshfeld_moment_muB": 0.0, "change_in_the_work_function_eV": -0.17, "adatom's_rough_share_of_the_motion_along_the_path": 0.95, "atoms_around_the_adatom_A": "Ru 0.00 0.00 0.00; Ti 0.47 -1.36 -1.75; Mo -0.48 1.37 -1.78; Mo -2.22 -1.22 -1.72; Mo 2.21 1.28 -1.72; Mo 3.18 -1.29 -1.75; Mo -3.19 1.35 -1.77; Mo -1.36 0.00 -3.91; Mo 1.34 0.05 -3.93"}, "other site 1": {"energy_over_the_lowest_site_eV": 0.094, "place": "a long bridge (the lattice's own site)", "nearest_neighbours_A": "1 Ti at 2.33, 1 Mo at 2.35", "height_over_the_clean_slab's_outermost_atom_A": 1.68, "most_displaced_atom_of_the_slab": "Mo, by 0.09 Å", "adatom's_Bader_charge_e": -0.78, "adatom's_Hirshfeld_moment_muB": 0.0, "change_in_the_work_function_eV": -0.2, "atoms_around_the_adatom_A": "Ru 0.00 0.00 0.00; Ti -0.94 -1.33 -1.67; Mo 0.92 1.30 -1.74; Mo -1.82 1.22 -1.68; Mo 1.76 -1.31 -1.68; Mo -0.01 -0.01 -3.92"}}, "clean_surface": {"work_function_eV": {"r²SCAN+rVV10": 4.68, "PBEsol": 4.63, "RPBE": 4.35}, "top_layer's_d_band_centre_from_the_Fermi_level_eV": {"r²SCAN+rVV10": {"Mo": -0.05, "Ti": 1.22}}}, "free_atom": {"moment_muB": {"r²SCAN+rVV10": 4.0, "PBEsol": 4.0, "RPBE": 4.0}}, "run_times": ["r²SCAN+rVV10 relaxation of a bulk metal in the DFT code (1 atoms): 9 s on 8 vCPUs (AMD EPYC).", "r²SCAN+rVV10 relaxation of a clean slab (64 atoms): 448 s on 16 vCPUs (AMD EPYC).", "search for sites and paths on the learned potential PET-MAD-S v1.6.0 (65 atoms): 302 s on 8 vCPUs (Intel Xeon).", "r²SCAN+rVV10 single points that steer the search in the DFT code, 5 runs (65 atoms): 75 to 577 s each on 16 vCPUs (AMD EPYC 9755, AMD EPYC 9R45, Intel Xeon, Intel Xeon 6975P-C).", "search for sites and paths on the learned potential PET-OMAD-S v1.0.0, corrected to the DFT points so far, 3 runs (65 atoms): 131 to 198 s each on 8 vCPUs (AMD EPYC).", "r²SCAN+rVV10 points that settle a minimum, and its search for lower states, in the DFT code, 2 runs (65 atoms): 535 to 875 s each on 16 vCPUs (AMD EPYC, Intel Xeon 6975P-C).", "r²SCAN+rVV10 points that settle a saddle, and its search for lower states, in the DFT code (65 atoms): 1,092 s on 16 vCPUs (Intel Xeon 6975P-C).", "r²SCAN+rVV10 single point of a clean slab, with the search for lower states, in the DFT code (64 atoms): 565 s on 16 vCPUs (AMD EPYC).", "r²SCAN+rVV10 states of a free atom in the DFT code (1 atoms): 40 s on 8 vCPUs (AMD EPYC).", "r²SCAN+rVV10 single points for the adatom's vibrations in the DFT code, 2 runs (65 atoms): 253 to 485 s each on 16 vCPUs (Intel Xeon).", "PBEsol relaxation of a bulk metal in the DFT code (1 atoms): 7 s on 8 vCPUs (AMD EPYC).", "PBEsol relaxation of a clean slab, 2 runs (64 atoms): 37 to 326 s each on 16 vCPUs (AMD EPYC).", "PBEsol single point of a clean slab, with the search for lower states, in the DFT code (64 atoms): 354 s on 16 vCPUs (AMD EPYC).", "PBEsol states of a free atom in the DFT code (1 atoms): 14 s on 8 vCPUs (AMD EPYC).", "PBEsol points that settle a minimum, and its search for lower states, in the DFT code, 2 runs (65 atoms): 210 to 285 s each on 16 vCPUs (AMD EPYC).", "PBEsol points that settle a saddle, and its search for lower states, in the DFT code (65 atoms): 811 s on 16 vCPUs (Intel Xeon).", "RPBE relaxation of a bulk metal in the DFT code (1 atoms): 7 s on 8 vCPUs (AMD EPYC).", "RPBE relaxation of a clean slab, 2 runs (64 atoms): 28 to 434 s each on 16 vCPUs (AMD EPYC).", "RPBE single point of a clean slab, with the search for lower states, in the DFT code (64 atoms): 359 s on 16 vCPUs (AMD EPYC).", "RPBE states of a free atom in the DFT code (1 atoms): 16 s on 8 vCPUs (AMD EPYC).", "RPBE points that settle a minimum, and its search for lower states, in the DFT code, 2 runs (65 atoms): 207 to 310 s each on 16 vCPUs (AMD EPYC 9R45, Intel Xeon).", "RPBE points that settle a saddle, and its search for lower states, in the DFT code (65 atoms): 263 s on 16 vCPUs (AMD EPYC 9R45)."]}